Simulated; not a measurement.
{"title": "Diffusion of Cd through Zr, by vacancies", "series": ["Cd in elemental metals, on the host's site", "Guests in Zr, on the host's site"], "method": "Plane-wave PAW DFT in our DFT code, in a neutral periodic cell of the ideal crystal, of fixed size, at 0 K, with no zero-point energy or spin–orbit coupling. The learned potential PET-MAD-S 1.6 proposed starting structures, and gives none of the values. r²SCAN relaxed them with quicker settings: a 2×2×2 k-mesh, a smearing of 0.2 eV, coarser grids, larger cores for a host's late metals, and plane waves that fade out around 390 eV. r²SCAN's energies are single points at those structures, on a 5×5×4 mesh (interpolated from a coarser one) with that cutoff at 390 eV and a search for lower electronic and magnetic states, and are extrapolated from a smearing of 0.1 eV to none. PBEsol, RPBE and optB86b-vdW gave single points on the coarse mesh, with spin only where r²SCAN has moments and with those structures stretched to each one's own lattice, and take r²SCAN's correction for the mesh.", "search": "The potential found 8 forms and tried 27 paths between them. r²SCAN then made 10 relaxations, screened the saddles that could matter by single points, and made 5 climbing-image elastic bands, from bent starts. No saddle's vibrations were calculated. The search allows one vacancy, within 5.8 Å of the guest, and at most one host atom on a wrong site, so it leaves out clusters of vacancies. This is diffusion through the perfect lattice, while in a real film grain boundaries are often much faster.", "definitions": "The migration barrier is the highest saddle of the lowest path found on which the guest can travel without end, over the defect's lowest form. The pair has to travel as a whole, so the vacancy must also get round the guest, or leave it and come back. A binding energy is positive where the two attract. The activation energies are the highest saddle over the lone guest on its site, with and without the cost of making the vacancy, and hold at low temperature while few guests are paired. But where a vacancy costs less than the binding energy, most guests on these sites are paired in equilibrium, so the one with equilibrium vacancies counts from the pair, and equals the migration barrier. Clusters aren't allowed for. A guest that prefers another sort of site has to pay that difference too. A removed host atom joins the host. A relaxation volume is by how much the defect would swell the crystal at a fixed shape (which the bulk modulus also assumes), and directions are on the conventional cell's three axes.", "known_errors": "Against measurements, the main method's activation energies were 7% off on average (0.23 eV, and at worst 32% too low, for Pt in Pt) for self-diffusion in 9 metals, and 6% off on average (0.22 eV, and at worst 17% too high, for Al in Zr) for 14 solutes in Ni, W, Ti and Zr. Differences between guests in one host were off by 0.28 eV, which is 74% of their mean size, and 10 of the 11 over 0.3 eV had the right sign. That misses our mark for the differences. The barrier wasn't checked apart from the other terms. In tests, a final mesh 1.6 times as dense moved 9 barriers by 0.01 eV on average (0.4% of their size, and 0.03 eV at most), and 21 vacancies' formation energies by 0.03 eV on average (1.4% of their size, and 0.13 eV at most). Cells of twice the size moved 14 barriers by 0.09 eV on average (3.0% of their size, and 0.39 eV at most), and 12 vacancies' formation energies by 0.07 eV on average (2.3% of their size, and 0.29 eV at most). VASP in our DFT code's place moved 7 barriers by 0.01 eV on average (0.3% of their size, and 0.02 eV at most), and 4 vacancies' formation energies by 0.01 eV on average (0.3% of their size, and 0.02 eV at most). The search can miss a lower path or form. Of 53 routes that a test searched again, twice as hard and with other potentials, 4 ended with a saddle or a resting form over 0.1 eV lower, and 2 with one that much higher, by up to 23% of the barrier. Binding energies are less sure in proportion. The denser mesh moved 7 of them by 0.03 eV on average (9% of their size, and 0.06 eV at most), and the larger cells moved 10 by 0.04 eV (10%, and 0.14 eV at most).", "host": {"name": "Zr", "structure": "hexagonal close-packed", "space_group": "P6_3/mmc (194)", "r²SCAN lattice constants, Å": [3.245, 3.245, 5.155], "r²SCAN bulk modulus, GPa": 95, "supercell": "96 sites, at least 12.98 Å from their images"}, "values": {"migration barrier, eV": {"r²SCAN": 0.83, "PBEsol": 0.78, "RPBE": 0.75, "optB86b-vdW": 0.75}, "vacancy's formation energy, eV": {"r²SCAN": 2.29, "PBEsol": 2.18, "RPBE": 2.05, "optB86b-vdW": 2.17}, "activation energy with equilibrium vacancies, eV": {"r²SCAN": 3.04, "PBEsol": 2.9, "RPBE": 2.73, "optB86b-vdW": 2.85}, "binding energy of the lowest pair, eV": {"r²SCAN": 0.08, "PBEsol": 0.06, "RPBE": 0.08, "optB86b-vdW": 0.06}, "activation energy at a fixed concentration of vacancies, eV": {"r²SCAN": 0.75, "PBEsol": 0.72, "RPBE": 0.67, "optB86b-vdW": 0.68}, "r²SCAN binding energy of a pair 5.59 Å apart, partly with the quicker settings, eV": -0.08, "the path's highest hop that moves the guest": {"in which": "the guest moves 3.15 Å", "its top over the lowest pair, eV": {"r²SCAN": 0.83, "PBEsol": 0.78, "RPBE": 0.7, "optB86b-vdW": 0.75}}, "directions": "That barrier is for travel within the (0 0 1) plane or any equivalent. A vacancy that goes further than 5.8 Å from the guest wasn't tried, and might open more directions at that barrier.", "migration barrier in all three dimensions (an upper bound), eV": {"r²SCAN": 0.96, "PBEsol": 0.85, "RPBE": 0.79, "optB86b-vdW": 0.81}, "agreement": "r²SCAN, PBEsol, RPBE and optB86b-vdW put the migration barrier from 0.75 to 0.83 eV, a spread of 10% of r²SCAN's value."}, "rates": {"about": "Each is log₁₀ of a rate in s⁻¹, as ν exp(−E/kT) with that functional's energy. ν is 1.8 THz, the frequency in a sine-shaped well of the limiting hop's r²SCAN height, length and mass. That leaves out the entropy and the number of equivalent hops, which can add two or more decades, and an error of 0.1 eV is 0.75 decades at 400 °C.", "one pair's passages over the highest saddle": {"100 °C": {"r²SCAN": 1.0, "PBEsol": 1.7, "RPBE": 2.1, "optB86b-vdW": 2.2}, "400 °C": {"r²SCAN": 6.0, "PBEsol": 6.4, "RPBE": 6.6, "optB86b-vdW": 6.7}, "800 °C": {"r²SCAN": 8.3, "PBEsol": 8.6, "RPBE": 8.7, "optB86b-vdW": 8.7}}, "one guest atom's, with equilibrium vacancies": {"100 °C": {"r²SCAN": -28.8, "PBEsol": -26.9, "RPBE": -24.6, "optB86b-vdW": -26.3}, "400 °C": {"r²SCAN": -10.5, "PBEsol": -9.5, "RPBE": -8.2, "optB86b-vdW": -9.1}, "800 °C": {"r²SCAN": -2.0, "PBEsol": -1.4, "RPBE": -0.6, "optB86b-vdW": -1.1}}}, "the lowest form, in r²SCAN": {"form": "The guest is on a site of Zr, 0.04 Å from its centre. Empty site: Zr (3.2 Å from the guest).", "guest's nearest atoms' distances, Å": {"Zr": [3.14, 3.14, 3.15, 3.18, 3.18, 3.2, 3.2, 3.23, 3.23, 3.25, 3.25]}, "guest's moment, μB": 0.0, "relaxation volume, Å³": -13.5, "atoms around the guest (x y z from it, Å)": "Zr 0.08 1.85 2.54; Zr -1.56 -1.00 2.54; Zr 1.64 -0.95 -2.52; Zr 3.18 0.05 0.02; Zr 1.54 -2.78 0.02; Zr 0.01 1.87 -2.60; Zr -1.62 -0.94 -2.60; Zr -1.64 2.78 -0.01; Zr -3.23 0.03 -0.01; Zr 1.65 2.80 -0.06; Zr -1.60 -2.83 -0.06"}, "the highest saddle, in r²SCAN": {"on a hop in which": "the guest moves 3.15 Å", "guest's nearest atoms' distances, Å": {"Zr": [2.88, 3.01, 3.01, 3.09, 3.36, 3.36, 3.37, 3.37]}, "guest's moment, μB": 0.0, "relaxation volume, Å³": -10.8, "atoms around the guest (x y z from it, Å)": "Zr 0.00 2.88 0.00; Zr 0.00 -1.37 -2.68; Zr 0.00 -1.36 2.69; Zr 0.00 -3.09 0.00; Zr -1.59 1.59 -2.50; Zr 1.59 1.59 -2.50; Zr -1.59 1.59 2.51; Zr 1.59 1.59 2.51"}, "path": {"about": "Energies here are r²SCAN's with the quicker settings, over form A, which is the lowest with the final ones. These hops can be repeated without end, and each round advances the guest by 2.81 Å along [1 2 0] on average.", "forms": {"A": {"energy, eV": 0.0, "form": "The guest is on a site of Zr, 0.04 Å from its centre. Empty site: Zr (3.2 Å from the guest)."}, "B": {"energy, eV": 0.12, "form": "The guest is on a site of Zr, 0.07 Å from its centre. Empty site: Zr (3.2 Å from the guest)."}}, "hops": [{"from": "A", "to": "B", "in which": "an atom of Zr moves 3.13 Å", "top, eV": 0.78}, {"from": "B", "to": "B", "in which": "the guest moves 3.15 Å", "top, eV": 0.84}, {"from": "B", "to": "A", "in which": "an atom of Zr moves 3.13 Å", "top, eV": 0.78}, {"from": "A", "to": "A", "in which": "an atom of Zr moves 3.12 Å", "top, eV": 0.53}]}, "run_times": ["r²SCAN relaxation of the perfect supercell, in our DFT code (96 atoms): 91 s on 16 vCPUs (AMD EPYC).", "r²SCAN single points at the full cutoff, on the fine mesh with a search for lower electronic states, and on the coarse mesh, in our DFT code, 2 runs (95 to 96 atoms): 557 to 639 s each on 16 vCPUs (AMD EPYC).", "single points in PBEsol, RPBE, optB86b-vdW, in our DFT code, 2 runs (95 to 96 atoms): 147 to 154 s each on 8 vCPUs (AMD EPYC).", "relaxations of a reference crystal or molecule in each functional, in our DFT code, 4 runs (2 atoms): 6 to 20 s each on 8 vCPUs (AMD EPYC, AMD EPYC 9755, Intel Xeon 6975P-C).", "a search for forms and paths with the learned potential PET-MAD-S 1.6, which only proposes structures (95 atoms): 227 s on 8 vCPUs (AMD EPYC).", "a stretch of the search for the lowest path, which is many r²SCAN relaxations and elastic bands, in our DFT code (95 atoms): 128 s on one H100.", "r²SCAN single points at the full cutoff, on the fine mesh with a search for lower electronic states, and on the coarse mesh, in our DFT code, 5 runs (95 to 96 atoms): 35 to 59 s each on one H100.", "single points in PBEsol, RPBE, optB86b-vdW, in our DFT code, 2 runs (95 to 96 atoms): 11 to 44 s each on one H100.", "a search for single sites' forms with the learned potential PET-MAD-S 1.6, which only proposes structures, 2 runs (95 to 96 atoms): 35 to 129 s each on 4 vCPUs (AMD EPYC, Intel Xeon).", "r²SCAN relaxations of one site, in our DFT code, 2 runs (95 to 96 atoms): 86 to 250 s each on 8 vCPUs (AMD EPYC, AMD EPYC 9755)."]}